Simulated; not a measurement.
{"formula": "GaAl3Sb4", "space_group": "P-43m", "property": "shifts of the vibrations at Γ with pressure", "method": {"name": "harmonic modes at Γ, from force constants by displacements in r²SCAN+rVV10, in cells with 2% less and more volume, with the shape and atoms relaxed", "program": "The DFT code, with our own scripts for the modes and their slopes", "known_error": "In our tests on 14 insulators without moments, half of 62 measured slopes, all under 10 cm⁻¹ per GPa, were met within 0.4, and nine in ten within 1.1."}, "notes": ["A Grüneisen parameter is −d ln ν/d ln V, and a slope is that times the frequency over the bulk modulus, both at zero pressure and 0 K.", "In our tests, two codes' Grüneisen parameters differed by up to 0.15 for lines above 170 cm⁻¹, and mostly by up to 0.4 for those from 90 to 150, and none under 90 was compared. For a line near 90 cm⁻¹ that pressure softens fast, they were −5.9 and −4.4.", "Polar modes are taken at their transverse frequencies.", "The values leave out spin–orbit coupling.", "The remaining notes are on the crystal's structure and ground state.", "Without spin–orbit coupling, a narrow gap in r²SCAN+rVV10 of a compound of Sb, Te, Hg or Tl can be too wide as well as too narrow.", "With spin–orbit coupling a gap in r²SCAN+rVV10 is usually too narrow, so it needn't be nearer the real one than the gap without."], "structure": {"cell": {"a": 6.146}, "sites": [["Ga", "1a", 0, 0, 0], ["Al", "3c", 0, 0.5, 0.5], ["Sb", "4e", 0.2494, 0.2494, 0.2494]], "relaxed_in": "r²SCAN+rVV10", "starting_structure": "an ordered model of a disordered alloy, made by putting other elements into a structure from the Materials Project or the Crystallography Open Database and relaxing it with the learned potential PET-OMat"}, "values": {"highest_mode_slope_cm-1_per_GPa": 6.2, "highest_mode_gruneisen_parameter": 1.06, "least_gruneisen_parameter_of_modes_from_50_cm-1": -2.0, "modes": [{"frequency_cm-1": 62, "symmetry": "T2", "allowed_in": "Raman and infrared", "gruneisen_parameter": -2.0, "slope_cm-1_per_GPa": -2.1, "kinetic_energy_and_motion": "Sb 70%, Ga 20%"}, {"frequency_cm-1": 70, "symmetry": "T1", "allowed_in": "neither Raman nor infrared", "gruneisen_parameter": -1.7, "slope_cm-1_per_GPa": -2.1, "kinetic_energy_and_motion": "Sb 82%, Al 18%"}, {"frequency_cm-1": 154, "symmetry": "A1", "allowed_in": "Raman", "gruneisen_parameter": 1.2, "slope_cm-1_per_GPa": 3.4, "kinetic_energy_and_motion": "Sb 100%"}, {"frequency_cm-1": 159, "symmetry": "E", "allowed_in": "Raman", "gruneisen_parameter": 1.1, "slope_cm-1_per_GPa": 3.1, "kinetic_energy_and_motion": "Sb 100%"}, {"frequency_cm-1": 207, "symmetry": "T2", "allowed_in": "Raman and infrared", "gruneisen_parameter": 1.55, "slope_cm-1_per_GPa": 5.6, "kinetic_energy_and_motion": "Ga 67%, Sb 33%; stretches Ga–Sb"}, {"frequency_cm-1": 295, "symmetry": "T1", "allowed_in": "neither Raman nor infrared", "gruneisen_parameter": 1.61, "slope_cm-1_per_GPa": 8.3, "kinetic_energy_and_motion": "Al 82%, Sb 18%; stretches Al–Sb"}, {"frequency_cm-1": 313, "symmetry": "T2", "allowed_in": "Raman and infrared", "gruneisen_parameter": 1.25, "slope_cm-1_per_GPa": 6.9, "kinetic_energy_and_motion": "Al 82%, Sb 17%; stretches Al–Sb"}, {"frequency_cm-1": 336, "symmetry": "T2", "allowed_in": "Raman and infrared", "gruneisen_parameter": 1.06, "slope_cm-1_per_GPa": 6.2, "kinetic_energy_and_motion": "Al 96%; stretches Al–Sb"}], "bulk_modulus_GPa": 57}, "ground_state": {"method": "r²SCAN+rVV10", "program": "dft", "energy_above_hull_meV_per_atom": 2, "magnetic_order": "none"}, "notes_on_the_results": {"notes": ["A separate calculation of its harmonic spectrum, by frozen waves, found no imaginary mode at its own wavevectors."]}, "run_times": {"this_property": ["r²SCAN+rVV10 relaxation in a fixed cell, 3 runs (8 atoms, 256 k-points): from 5 s (1 step) to 8 s (2 steps) on 16 vCPUs (AMD EPYC), summing to 21 s.", "r²SCAN+rVV10 finite-difference Γ-point phonons with their ground state, 3 runs (8 atoms, 5×5×5 k-mesh): 16 to 37 s each on 16 vCPUs (AMD EPYC), summing to 88 s.", "Together these used 29 vCPU-minutes."]}}